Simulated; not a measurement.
{"material": "amorphous SiO₂/largely crystalline HfO₂ with an oxide layer of Ca", "family": "dipole layers between amorphous silica and largely crystalline hafnia", "design": {"dopant": "Ca", "codopant": null, "share": 50}, "added_cations_1e14_per_cm2": {"Ca": 7.26}, "method": "Learned potentials made this structure. NEP89 quenched the two films, and PET-MAD relaxed them, and then, with every mass set to 25 u, melted the middle of the stack at 5000 K, held it at 3200 K for 4.5 ps, cooled it to 1400 K in 9 ps and then to 100 K, and relaxed it. r²SCAN at 500 eV (PAW, Γ point, dipole correction) then relaxed it for up to 12 steps, towards 0.12 eV/Å. Atoms tagged 0 stayed where the potentials put them, and those tagged 2 moved as one body. The undoped stacks' and crystalline oxides' values were calculated beforehand in the DFT code, with the same PAW files. A threshold shift is the vacuum step of a blank, which is the same stack with a layer of HfO₂, less this stack's.", "check_against_measurements": "This method missed its check: for six elements, differences between mean shifts were 0.32 V off, where 0.25 was allowed and predicting no change gives 0.44. That supports a large change's direction, and not its size. The other quantities are unchecked. No measured shift was compared for Ca.", "limits": "There is no silicon channel, gate metal or fixed charge, and the layer was put at the interface by hand. The potentials have no explicit long-range electrostatics. PET-MAD's energies favour large dipoles more than r²SCAN's do, so it probably exaggerates differences between layers. The slab's free faces can set its gap. The melt's height is fixed by an assumed volume for each oxide, which the added thickness mostly repeats.", "note": "This is one small glass. Its step scatters from glass to glass by 0.6 to 1.2 V, depending on the layer, so only the mean of many is a prediction. A state's shares are as the DFT code divides it among the atoms, and another division would give other shares.", "zero_of_the_shifts": "The blank only adds HfO₂ to HfO₂, which should shift nothing, yet its vacuum step lies 0.26 ± 0.05 V from that of the stack with no layer, for an unknown cause. So the zero of these shifts is unsure by about that much, and those from the blank were mostly more negative than the measured ones.", "threshold_shift_of_all_cells_V": {"mean": -0.842, "standard_error": 0.079, "cells": 128, "mean_from_the_stack_with_no_layer": -0.578}, "r2SCAN": {"vacuum_step_hafnia_less_silica_eV": -0.787, "slab_gap_eV": 4.194, "highest_filled_state_shares": {"O": 0.95, "Si": 0.0, "Hf": 0.05, "Ca": 0.0}, "lowest_empty_state_shares": {"O": 0.64, "Si": 0.11, "Hf": 0.05, "Ca": 0.2}, "threshold_shift_V": -1.212, "largest_force_left_eV_per_angstrom": 0.087, "dopants": {"Ca": {"effective_coordination_number": 4.13, "oxygen_bond_angstrom": 2.318, "share_of_its_oxygens_on_Si": 0.67, "share_of_its_oxygens_on_Hf": 0.42}}, "Si_O_Si_bridges": 42, "oxygens_on_one_Si": 12, "O_O_bonds": 0}, "HSE06_on_that_structure": {"vacuum_step_hafnia_less_silica_eV": -0.878, "slab_gap_eV": 5.225}, "structure_from_the_learned_potentials": {"cell_angstrom": [10.5, 10.5, 29.0], "elements": "O O O O Si O O Si O O O Si O O Si O O Si O O O O O O O O O O Si O Si O Si O O Si O Si O O O O Si O Si O O Si O O Si Si Si O O Si O O O O O Si Si O Si Si O Si Si Si O O O O O O O O O O O Hf Hf O Hf Hf O O O O O O O O O O O O O Hf O Hf O Hf O O O Hf O O O O Hf O O O O O Hf O Hf O Hf Hf Hf Hf Hf Hf Hf Hf O O O Hf Hf O O Hf O O O Hf O Hf Ca O O O O Ca O Ca Ca Ca O Ca O Ca Ca O", "tags": "1011110101001111001100110100100110001000100101010101011100000001010010011121111122212121112221212222221212111222111122121121111121221222222211121111111111111111", "positions_angstrom": [[1.156, 2.076, 9.912], [8.316, 8.392, 5.614], [5.592, 3.226, 12.171], [9.499, 1.199, 11.203], [1.636, 3.521, 12.937], [7.7, 4.776, 12.106], [6.318, 6.711, 5.436], [4.433, 2.085, 12.05], [1.421, 1.264, 5.69], [5.158, 9.184, 10.391], [6.534, 1.057, 6.114], [5.37, 5.598, 6.127], [3.026, 9.988, 9.979], [4.184, 5.356, 9.917], [8.503, 8.358, 12.743], [1.211, 2.6, 14.185], [9.181, 1.003, 5.756], [1.27, 0.757, 8.986], [7.611, 9.308, 13.621], [0.327, 3.44, 11.944], [0.269, 9.429, 5.89], [5.67, 9.144, 5.922], [7.451, 7.51, 11.745], [3.292, 7.622, 8.948], [2.613, 5.385, 7.73], [9.236, 6.05, 10.378], [7.86, 4.992, 8.292], [8.038, 2.604, 7.472], [3.609, 8.441, 10.281], [3.978, 0.631, 5.89], [2.709, 4.539, 6.346], [9.356, 6.89, 12.967], [3.481, 8.524, 15.326], [3.137, 3.019, 6.643], [5.168, 0.045, 8.188], [8.206, 8.943, 8.514], [0.582, 10.046, 9.937], [0.126, 0.5, 6.273], [1.202, 4.577, 5.754], [2.591, 0.856, 8.06], [3.033, 2.988, 12.17], [9.595, 8.329, 7.936], [6.825, 8.054, 6.197], [3.312, 7.728, 11.668], [2.78, 1.459, 6.559], [4.712, 1.428, 10.542], [8.992, 4.563, 5.952], [8.392, 6.153, 11.774], [10.44, 6.802, 5.962], [4.436, 0.948, 13.169], [10.389, 5.257, 6.435], [9.712, 10.118, 10.773], [3.793, 6.082, 8.571], [9.813, 9.23, 12.156], [9.369, 3.492, 9.827], [6.693, 3.97, 13.191], [3.939, 5.173, 5.458], [8.042, 10.459, 7.949], [7.034, 8.044, 7.826], [0.086, 0.824, 7.885], [4.993, 6.322, 7.528], [9.786, 8.22, 6.32], [7.77, 4.099, 6.942], [8.453, 9.331, 10.076], [9.235, 4.966, 9.161], [4.55, 0.084, 9.675], [6.305, 4.276, 6.284], [5.329, 0.082, 6.565], [10.324, 2.561, 10.702], [7.97, 1.132, 6.837], [10.423, 5.112, 8.069], [3.548, 7.096, 16.201], [4.681, 7.014, 19.932], [9.933, 3.605, 19.942], [5.791, 7.067, 23.51], [9.786, 8.742, 17.917], [4.69, 3.533, 19.818], [7.208, 3.604, 19.85], [7.221, 9.79, 18.393], [2.148, 8.736, 17.974], [8.554, 1.816, 21.748], [1.834, 8.812, 23.137], [4.42, 0.064, 22.037], [4.698, 1.773, 17.861], [9.667, 3.566, 22.037], [6.07, 5.279, 19.418], [5.832, 5.31, 21.554], [10.041, 2.019, 17.867], [2.21, 8.259, 14.369], [9.909, 5.284, 17.861], [8.233, 7.062, 23.563], [2.981, 0.063, 23.561], [3.305, 5.314, 21.749], [1.943, 3.538, 19.515], [0.54, 7.065, 23.509], [7.375, 5.054, 17.765], [5.791, 3.563, 23.512], [0.583, 8.812, 21.552], [2.982, 3.563, 23.564], [1.833, 5.313, 23.136], [8.232, 0.063, 23.561], [7.086, 8.812, 23.138], [3.4, 3.685, 16.014], [1.834, 1.811, 23.137], [9.907, 7.025, 19.879], [0.582, 5.314, 21.55], [1.983, 0.05, 19.658], [0.711, 8.77, 19.42], [4.709, 5.333, 17.94], [3.304, 1.815, 21.748], [8.556, 8.813, 21.748], [8.553, 5.314, 21.747], [8.653, 6.947, 17.98], [7.189, 7.073, 19.385], [1.952, 5.11, 13.21], [8.698, 0.257, 15.927], [8.232, 3.565, 23.564], [5.832, 1.805, 21.555], [5.978, 8.737, 19.47], [0.581, 1.804, 21.553], [3.404, 3.517, 17.988], [9.93, 0.107, 19.819], [7.084, 1.812, 23.139], [3.346, 7.048, 18.295], [3.372, 10.465, 18.137], [0.795, 5.319, 19.413], [0.898, 1.79, 19.38], [8.638, 3.552, 18.402], [4.419, 3.564, 22.041], [5.954, 1.906, 19.404], [2.982, 7.063, 23.562], [5.832, 8.811, 21.554], [2.143, 5.376, 17.817], [9.67, 0.064, 22.035], [7.084, 5.313, 23.139], [3.304, 8.813, 21.747], [0.541, 3.565, 23.506], [4.419, 7.065, 22.038], [5.792, 0.064, 23.51], [0.54, 0.064, 23.509], [1.912, 7.019, 19.761], [8.916, 0.229, 17.857], [7.535, 1.827, 18.14], [9.67, 7.064, 22.035], [1.275, 7.421, 12.686], [7.585, 7.405, 16.406], [7.59, 2.966, 14.023], [5.786, 5.115, 13.879], [4.71, 8.722, 17.973], [3.058, 1.636, 15.18], [4.982, 8.503, 14.662], [2.118, 5.397, 15.561], [4.142, 5.342, 12.052], [6.822, 9.372, 15.845], [4.848, 0.078, 19.865], [9.269, 1.63, 14.292], [2.233, 1.682, 17.707], [5.411, 9.365, 12.73], [5.822, 6.002, 15.95], [3.389, 10.031, 16.051]]}, "structure_after_r2SCAN": {"cell_angstrom": [10.5, 10.5, 29.0], "elements": "O O O O Si O O Si O O O Si O O Si O O Si O O O O O O O O O O Si O Si O Si O O Si O Si O O O O Si O Si O O Si O O Si Si Si O O Si O O O O O Si Si O Si Si O Si Si Si O O O O O O O O O O O Hf Hf O Hf Hf O O O O O O O O O O O O O Hf O Hf O Hf O O O Hf O O O O Hf O O O O O Hf O Hf O Hf Hf Hf Hf Hf Hf Hf Hf O O O Hf Hf O O Hf O O O Hf O Hf Ca O O O O Ca O Ca Ca Ca O Ca O Ca Ca O", "tags": "1011110101001111001100110100100110001000100101010101011100000001010010011121111122212121112221212222221212111222111122121121111121221222222211121111111111111111", "positions_angstrom": [[1.185, 2.08, 9.897], [8.316, 8.392, 5.614], [5.763, 3.091, 12.228], [9.547, 1.17, 11.162], [1.794, 3.394, 12.953], [7.804, 4.721, 12.092], [6.318, 6.711, 5.436], [4.588, 1.969, 12.081], [1.421, 1.264, 5.69], [5.248, 9.114, 10.362], [6.534, 1.057, 6.114], [5.37, 5.598, 6.127], [3.109, 9.961, 10.031], [4.201, 5.336, 9.902], [8.633, 8.31, 12.749], [1.408, 2.471, 14.213], [9.181, 1.003, 5.756], [1.27, 0.757, 8.986], [7.765, 9.245, 13.652], [0.45, 3.343, 11.997], [0.269, 9.429, 5.89], [5.67, 9.144, 5.922], [7.53, 7.471, 11.785], [3.303, 7.61, 8.965], [2.613, 5.385, 7.73], [9.259, 6.067, 10.353], [7.86, 4.992, 8.292], [8.038, 2.604, 7.472], [3.683, 8.406, 10.302], [3.978, 0.631, 5.89], [2.709, 4.539, 6.346], [9.47, 6.832, 12.949], [3.749, 8.313, 15.356], [3.137, 3.019, 6.643], [5.168, 0.045, 8.188], [8.206, 8.943, 8.514], [0.638, 10.024, 9.914], [0.126, 0.5, 6.273], [1.202, 4.577, 5.754], [2.591, 0.856, 8.06], [3.184, 2.868, 12.172], [9.595, 8.329, 7.936], [6.825, 8.054, 6.197], [3.42, 7.674, 11.685], [2.78, 1.459, 6.559], [4.856, 1.37, 10.554], [8.992, 4.563, 5.952], [8.47, 6.114, 11.779], [10.44, 6.802, 5.962], [4.581, 0.804, 13.168], [10.389, 5.257, 6.435], [9.768, 10.089, 10.757], [3.793, 6.082, 8.571], [9.913, 9.175, 12.114], [9.418, 3.516, 9.88], [6.853, 3.892, 13.211], [3.939, 5.173, 5.458], [8.042, 10.459, 7.949], [7.034, 8.044, 7.826], [0.086, 0.824, 7.885], [4.993, 6.322, 7.528], [9.786, 8.22, 6.32], [7.77, 4.099, 6.942], [8.485, 9.324, 10.074], [9.235, 4.966, 9.161], [4.628, 0.033, 9.7], [6.305, 4.276, 6.284], [5.329, 0.082, 6.565], [10.371, 2.548, 10.727], [7.97, 1.132, 6.837], [10.423, 5.112, 8.069], [3.883, 6.893, 16.232], [5.008, 6.798, 19.936], [10.253, 3.367, 19.945], [6.124, 6.843, 23.521], [10.13, 8.508, 17.898], [4.99, 3.328, 19.827], [7.51, 3.394, 19.871], [7.562, 9.469, 18.341], [2.47, 8.517, 18.004], [8.886, 1.592, 21.758], [2.166, 8.589, 23.147], [4.752, -0.16, 22.048], [5.009, 1.568, 17.871], [10.0, 3.342, 22.048], [6.38, 5.063, 19.428], [6.164, 5.086, 21.565], [10.34, 1.805, 17.833], [2.44, 7.986, 14.462], [10.203, 5.055, 17.876], [8.565, 6.838, 23.573], [3.314, -0.16, 23.572], [3.637, 5.09, 21.76], [2.248, 3.316, 19.507], [0.873, 6.842, 23.519], [7.67, 4.815, 17.768], [6.124, 3.339, 23.523], [0.916, 8.588, 21.562], [3.314, 3.339, 23.575], [2.165, 5.089, 23.147], [8.565, -0.161, 23.571], [7.418, 8.588, 23.148], [3.671, 3.476, 16.026], [2.166, 1.587, 23.147], [10.221, 6.805, 19.874], [0.914, 5.09, 21.561], [2.309, -0.154, 19.671], [1.03, 8.545, 19.43], [5.009, 5.112, 17.95], [3.637, 1.591, 21.759], [8.888, 8.589, 21.758], [8.885, 5.091, 21.757], [8.961, 6.729, 17.973], [7.502, 6.841, 19.378], [2.134, 4.975, 13.228], [8.949, 0.073, 15.94], [8.565, 3.341, 23.575], [6.164, 1.582, 21.565], [6.294, 8.509, 19.476], [0.914, 1.581, 21.563], [3.702, 3.309, 18.002], [10.252, -0.112, 19.806], [7.417, 1.588, 23.149], [3.662, 6.83, 18.321], [3.687, 10.252, 18.156], [1.097, 5.104, 19.42], [1.197, 1.57, 19.372], [8.935, 3.316, 18.433], [4.751, 3.341, 22.051], [6.241, 1.703, 19.435], [3.314, 6.839, 23.573], [6.165, 8.587, 21.565], [2.441, 5.172, 17.827], [10.002, -0.16, 22.046], [7.417, 5.089, 23.149], [3.637, 8.59, 21.758], [0.874, 3.342, 23.517], [4.752, 6.842, 22.048], [6.124, -0.159, 23.521], [0.873, -0.16, 23.519], [2.231, 6.794, 19.783], [9.228, -0.022, 17.859], [7.856, 1.549, 18.249], [10.002, 6.84, 22.046], [1.443, 7.269, 12.767], [7.901, 7.173, 16.387], [7.804, 2.968, 14.079], [5.919, 5.032, 13.862], [5.034, 8.503, 17.97], [3.255, 1.443, 15.235], [5.218, 8.339, 14.646], [2.444, 5.236, 15.574], [4.29, 5.233, 12.046], [7.069, 9.152, 15.891], [5.185, -0.145, 19.859], [9.519, 1.678, 14.555], [2.531, 1.455, 17.696], [5.588, 9.227, 12.734], [6.145, 5.76, 15.989], [3.649, 9.819, 16.071]]}, "run_times": ["melt and quench of 2 cells with the learned potential PET-MAD, 64 runs (160 atoms): 2,224 to 5,007 s each on 4 vCPUs (AMD EPYC, Intel Xeon).", "r²SCAN relaxation, 128 runs (160 atoms): 94 to 841 s each on 16 vCPUs (AMD EPYC, Intel Xeon).", "HSE06 single point, 4 runs (160 atoms): 440 to 697 s each on 16 vCPUs (AMD EPYC, Intel Xeon)."]}